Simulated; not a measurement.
{"formula": "C12H11NO2", "space_group": "P-1", "property": "spin–orbit splittings at the band edges", "method": {"name": "r²SCAN with spin–orbit coupling", "program": "dft", "known_error": "In our tests on 11 semiconductors with no atom heavier than tellurium, r²SCAN's split-off energies were typically 5% under the measured ones (in Carrier and Wei, arXiv:cond-mat/0403409), while its gaps are usually too narrow, and its spin splittings have had only one test against measurement (Sakano et al., arXiv:1205.3005)."}, "notes": ["The bands, and so the gap, were made self-consistent with spin–orbit coupling, with no atom moved.", "The crystal has an inversion, which with time reversal keeps every level twofold, so no band's spins are split.", "Coordinates of k are in the reciprocal axes of the conventional cell.", "The remaining notes are on the crystal's structure and ground state.", "In a crystal of molecules, the gap in r²SCAN+rVV10 was typically 35 to 45% narrower than by G₀W₀ in our tests."], "structure": {"cell": {"a": 7.018, "b": 7.445, "c": 10.703, "alpha": 103.54, "beta": 95.48, "gamma": 114.02}, "sites": [["C", "2i", 0.0267, 0.4615, 0.1952], ["C", "2i", 0.0533, 0.3666, 0.288], ["C", "2i", 0.1223, 0.6755, 0.2282], ["C", "2i", 0.1767, 0.4839, 0.4155], ["C", "2i", 0.1998, 0.3705, 0.5035], ["C", "2i", 0.2269, 0.1569, 0.9495], ["C", "2i", 0.2376, 0.7938, 0.3558], ["C", "2i", 0.2648, 0.7001, 0.4488], ["C", "2i", 0.3083, 0.2801, 0.6945], ["C", "2i", 0.3175, 0.4373, 0.628], ["C", "2i", 0.4236, 0.2283, 0.8925], ["C", "2i", 0.4486, 0.6463, 0.7005], ["H", "2i", -0.0216, 0.2002, 0.2643], ["H", "2i", 0.0693, 0.6317, 0.9027], ["H", "2i", 0.0819, 0.0774, 0.8724], ["H", "2i", 0.1095, 0.2037, 0.4648], ["H", "2i", 0.1056, 0.7521, 0.1563], ["H", "2i", 0.2214, 0.2867, 0.0193], ["H", "2i", 0.233, 0.0516, 0.0038], ["H", "2i", 0.304, 0.9601, 0.3824], ["H", "2i", 0.3503, 0.7953, 0.5479], ["H", "2i", 0.4395, 0.1004, 0.8281], ["H", "2i", 0.4327, 0.6796, 0.0298], ["O", "2i", 0.2103, 0.0956, 0.6424], ["O", "2i", 0.4214, 0.3685, 0.8184], ["N", "2i", 0.441, 0.1837, 0.2389]], "relaxed_in": "r²SCAN+rVV10", "starting_structure": "a measured one from the Crystallography Open Database"}, "values": {"r²SCAN_gap_without_the_coupling_eV": 2.63, "r²SCAN_gap_with_the_coupling_eV": 2.63, "valence_top_at": "near k = (−0.5, 0.46, 0.29)", "conduction_bottom_at": "zone-boundary point k = (0, 0, 0.5)", "valence_spin_splitting_meV": 0, "valence_spin_splitting_coefficient_α_eV_Å": 0, "conduction_spin_splitting_meV": 0, "conduction_spin_splitting_coefficient_α_eV_Å": 0}, "ground_state": {"method": "r²SCAN+rVV10", "program": "dft", "energy_above_hull_meV_per_atom": 225, "magnetic_order": "none"}, "notes_on_the_results": {"notes": ["Without the coupling, neither edge is a threefold level that lies clear of the other bands, so no split-off energy is given.", "The remaining notes are on the crystal's structure and ground state.", "Its volume ends 10% smaller than in the measured structure from which it began. The calculation leaves out thermal and zero-point expansion."]}, "run_times": {"this_property": ["r²SCAN single point, 2 runs (52 atoms): 11 s (24 k-points) and 19 s (90 k-points) on 16 vCPUs (Intel Xeon).", "r²SCAN single point with band energies, 2 runs (52 atoms, 24 k-points): 22 s (bands at 67 k-points) and 25 s (bands at 92 k-points) on 16 vCPUs (Intel Xeon).", "r²SCAN+SOC single point with band energies (52 atoms, 24 k-points, with a search for the band edges over many further k-points): 32 s on 16 vCPUs (Intel Xeon).", "Together these used 29 vCPU-minutes."]}}